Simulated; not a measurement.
{"material": "amorphous Sc₂O₃", "defect": "Zr in place of Sc", "method": "These results are calculated by density functional theory, in the hybrid HSE06 unless a key names another functional. The film is modelled by 6 periodic cells, with no surface, which were chosen from 11 for a low energy and a wide gap. First the learned potential PET-MAD-S 1.6 quenched them from the melt at about 300 K/ps, with springs to keep hot anions from pairing. r²SCAN then aged each by keeping whichever of over 100 local disturbances lowered it, and r²SCAN+rVV10 relaxed it to zero stress. Plain r²SCAN then relaxed its atoms once more. Each site is a random Sc atom of a cell. The film only relaxes about the defect, and isn't melted or annealed with it, so an impurity that was there during growth may be bonded otherwise. Our plane-wave PAW DFT code relaxed each charge at fixed volume and spin, first in r²SCAN (500 eV) from distorted starts and from the neighbouring charges' structures, and then in HSE06 (450 eV) from the best of those, at Γ. Spin–orbit coupling and zero-point motion are left out. Charged cells have Kumagai and Oba's correction, and vertical levels that of Gake et al., both in our own code, with the film's dielectric constants from perturbation theory in r²SCAN, at Γ in one to three of its cells.", "known_error": "In our tests, mostly on vacancies, H and main-group guests in oxides and nitrides, a site's thermodynamic level in HSE06 moved by 0.05 eV in VASP at the same structures (root mean square), by 0.2 in a cell four times as large, and by 0.2 with 60% more starts, which moved a mean of six sites by 0.1. Most hardly moved, and a few by 1 eV or more. Those starts moved HSE06's vertical levels by 0.4 eV, and formation energies in both HSE06 and r²SCAN by 0.2, apart from two sites in Si₃N₄. Where we compared them, HSE06's gaps of such cells lay from about 1.5 eV under measured ones (SiO₂ and AlN) to about 1 over (Nb₂O₅), so whether a level near an edge is in a real film's gap isn't settled.", "check_against_measurements": "In HSE06, eleven vertical levels in amorphous oxides were 0.9 eV from measured absorption, photoemission and detrapping energies (root mean square), which misses our bar of 0.6, though an absorption also has the attraction that these leave out. The error in a change was 1.2 eV, against 2.1 for predicting none. HSE06's thermodynamic levels in two silicate glasses failed against redox potentials in melts: under 80% of pairs were in order, and changes were worse than predicting none. A melt compensates each charge and these cells don't, and the errors follow the defect's charge, by about 1 eV for each unit.", "definitions": "A level is the Fermi level at which two relaxed charges are equal in energy, whatever barrier lies between them. A vertical level keeps the atoms of its first charge, and has no attraction between electron and hole. Each method's edges are its own highest filled and lowest empty levels of the same cell with nothing added. They can be tail states, and they and the film's own traps can lie on the miscoordinated atoms that a fast quench leaves. U is the level at which a charge gains an electron less that at which it loses one. It is given only at sites where every carrier is on or beside the defect, and the spin on the Zr changes in both steps with no bond between anions made or broken, so its mean needn't be the difference of the mean levels. A carrier counts as spread if under about half of it lies in a sphere of 15 atoms' volume. So small a cell can't hold a shallow, hydrogen-like state. A state with no unpaired electron is spin-restricted. Each method has its own state of each charge, which is the lowest that it found, except that one with a spread carrier has to be 0.7 eV lower to count, and one with a carrier trapped elsewhere 0.5 eV. Charges that weren't tried can be lower, as the film itself can trap further carriers. A bond is any contact within 0.45 Å of the covalent radii's sum that no third atom bridges at over 80°. Formation energies have the Fermi level at the method's own valence edge, and exchange atoms with ω-Zr and hcp Sc. They leave out what the glass itself gained, where undoing the defect shows a gain. If the Zr held all the change, its formal valence would be the charge plus 3. An atom's spin or share is that in its Voronoi cell.", "charges_tried": ["+1", "0", "−1"], "site": "2 of 6", "place_angstrom": [1.17, 5.24, 7.44], "bonds_of_the_Sc_that_was_there_in_r2scan": "O at 2.05, O at 2.08, O at 2.10, O at 2.13, O at 2.16, O at 2.17 Å", "the_host_cells_atoms_by_number_of_bonds_in_r2scan": {"O": {"3": 11, "4": 45, "5": 7}, "Sc": {"5": 8, "6": 30, "7": 4}}, "structure_before_relaxing_made_from_the_r2scan_host": {"lattice_angstrom": [[10.679, -0.24, -0.028], [-0.235, 10.701, 0.098], [-0.025, 0.101, 10.913]], "positions_angstrom": {"O1": [5.92, 8.95, 7.25], "O2": [6.5, 0.96, 1.56], "O3": [4.73, 3.15, 10.09], "O4": [3.81, 9.25, 5.46], "O5": [9.81, 4.94, 9.51], "O6": [1.84, 2.61, 9.66], "O7": [7.62, 6.35, 4.8], "O8": [2.94, 4.02, 7.15], "O9": [4.9, 6.62, 2.49], "O10": [10.43, 7.69, 9.77], "O11": [0.27, 3.4, 7.5], "O12": [9.78, 7.19, 1.46], "O13": [8.66, 9.43, 6.65], "O14": [5.4, 3.87, 2.18], "O15": [4.37, 1.11, 4.86], "O16": [0.79, 4.89, 5.34], "O17": [3.0, 8.47, 8.51], "O18": [10.64, 4.6, 1.45], "O19": [6.37, 9.04, 4.39], "O20": [2.04, 5.55, 9.33], "O21": [6.69, 1.15, 6.98], "O22": [1.56, 1.5, 5.84], "O23": [7.28, 8.79, 1.49], "O24": [6.85, 0.42, 9.81], "O25": [7.48, 5.99, 2.14], "O26": [5.34, 8.42, 10.46], "O27": [2.29, 5.14, 2.94], "O28": [6.1, 3.7, 5.0], "O29": [8.24, 4.05, 6.85], "O30": [1.29, 0.36, 8.32], "O31": [7.5, 6.68, 7.44], "O32": [1.8, 9.59, 10.68], "O33": [0.9, 9.57, 5.97], "O34": [9.41, 0.89, 8.47], "O35": [2.54, 3.85, 0.85], "O36": [9.06, 3.63, 4.31], "O37": [9.48, 1.37, 5.72], "O38": [9.7, -0.19, 11.23], "O39": [3.92, 1.31, 7.78], "O40": [8.08, 3.59, 1.12], "O41": [8.03, 8.69, 9.21], "O42": [1.45, 1.08, 0.92], "O43": [2.27, 7.43, 3.95], "O44": [7.36, 2.96, 9.67], "O45": [1.53, 10.26, 3.21], "O46": [9.19, 9.48, 3.32], "O47": [4.82, 6.32, 5.17], "O48": [4.97, 6.29, 7.97], "O49": [2.33, 6.69, 6.5], "O50": [10.19, 6.74, 4.07], "O51": [10.32, 6.41, 6.93], "O52": [7.57, 6.5, 10.36], "O53": [10.01, 2.49, 10.49], "O54": [8.98, 1.26, 2.2], "O55": [6.88, 1.05, 4.25], "O56": [2.14, 6.92, 0.93], "O57": [3.67, 1.61, 2.14], "O58": [4.33, 9.41, 2.17], "O59": [0.57, 2.4, 3.29], "O60": [5.45, 3.69, 7.64], "O61": [4.99, 5.65, 10.79], "O62": [4.11, 0.42, 10.58], "O63": [3.42, 3.53, 4.47], "Sc64": [9.56, 3.13, 2.46], "Sc65": [4.39, 2.8, 6.05], "Sc66": [9.19, 6.71, 8.6], "Sc67": [9.34, 5.32, 5.41], "Sc68": [2.61, 10.26, 1.5], "Sc69": [2.02, 2.23, 7.72], "Sc70": [4.03, 4.77, 8.87], "Sc71": [5.4, 2.01, 3.08], "Sc72": [3.97, 7.75, 6.91], "Sc73": [6.36, 5.16, 6.64], "Sc74": [5.76, 1.93, 8.77], "Sc75": [3.26, 2.12, 0.15], "Sc76": [9.01, 8.55, 0.05], "Sc77": [5.55, 10.08, 0.5], "Sc78": [1.72, 7.7, 9.99], "Sc79": [8.94, 5.42, 0.62], "Sc80": [-0.39, 10.89, 6.84], "Sc81": [2.37, 3.09, 2.8], "Sc82": [7.77, 2.39, 5.55], "Sc83": [7.61, 10.4, 8.22], "Sc84": [6.18, 7.11, 0.94], "Sc85": [0.82, 4.22, 10.56], "Sc86": [7.37, 8.13, 5.98], "Sc87": [0.87, 7.71, 5.48], "Sc88": [8.61, 7.55, 3.05], "Sc89": [3.53, 5.56, 1.33], "Sc90": [5.51, 10.53, 5.68], "Sc91": [6.29, 7.58, 8.94], "Sc92": [2.85, 10.33, 9.07], "Sc93": [9.14, 3.12, 8.57], "Sc94": [0.04, 0.42, 2.34], "Sc95": [6.23, 3.95, 0.29], "Sc96": [0.89, 6.57, 2.48], "Sc97": [4.29, 8.16, 3.73], "Sc98": [7.44, 10.43, 3.02], "Sc99": [6.1, 5.31, 3.58], "Sc100": [2.54, -0.04, 4.89], "Sc101": [2.83, 5.45, 4.86], "Sc102": [0.22, 2.91, 5.29], "Sc103": [8.21, 1.5, 0.21], "Sc104": [0.36, 1.0, 10.06], "Zr105": [1.17, 5.24, 7.44]}}, "gap_in_hse06_ev": 5.66, "gap_in_r2scan_ev": 4.41, "levels": [{"charges": "+1/0", "above_valence_edge_in_hse06_ev": 4.98, "below_conduction_edge_in_hse06_ev": 0.68, "above_valence_edge_in_r2scan_ev": 4.13}, {"charges": "0/−1", "above_valence_edge_in_hse06_ev": 5.45, "below_conduction_edge_in_hse06_ev": 0.22, "above_valence_edge_in_r2scan_ev": 4.4}], "vertical_levels": [{"from_charge": "0", "to_charge": "+1", "above_valence_edge_in_hse06_ev": 3.78, "below_conduction_edge_in_hse06_ev": 1.89}, {"from_charge": "−1", "to_charge": "0", "above_valence_edge_in_hse06_ev": 4.49, "below_conduction_edge_in_hse06_ev": 1.17}], "u_by_charge_in_hse06_ev": {"0": 0.47}, "states_in_hse06": [{"charge": "+1", "unpaired_electrons": 0, "lowest_of_the_charges_tried_at_fermi_levels": "below 4.98 eV", "formation_energy_in_r2scan_ev": -2.31, "correction_included_in_hse06_ev": 0.16, "bonds_of_the_added_Zr": "O at 2.05, O at 2.10, O at 2.13, O at 2.13, O at 2.18, O at 2.21, O at 2.35 Å", "unpaired_electrons_tried_in_either_method": [0], "starts": {"HSE06": 1, "r²SCAN": 7}, "largest_force_ev_per_angstrom": 0.019, "relaxed_positions_of_atoms_that_moved_over_0.15_angstrom": {"O5": [10.08, 4.89, 9.17], "Sc79": [8.87, 5.48, 0.78], "Zr105": [1.05, 5.22, 7.53]}}, {"charge": "0", "unpaired_electrons": 1, "carriers": "on or beside the defect", "lowest_of_the_charges_tried_at_fermi_levels": "above 4.98 eV and below 5.45 eV", "formation_energy_in_r2scan_ev": 1.82, "bonds_of_the_added_Zr": "O at 2.11, O at 2.11, O at 2.15, O at 2.18, O at 2.24, O at 2.27, O at 2.51 Å", "atoms_with_most_spin": [{"atom": "Zr105", "spin": 0.4}, {"atom": "Sc78", "spin": 0.18, "from_the_added_atom_angstrom": 3.4, "bonds": "O at 2.00, O at 2.04, O at 2.04, O at 2.13, O at 2.26 Å"}], "unpaired_electrons_tried_in_either_method": [1], "starts": {"HSE06": 1, "r²SCAN": 7}, "largest_force_ev_per_angstrom": 0.03, "relaxed_positions_of_atoms_that_moved_over_0.15_angstrom": {"O5": [10.0, 4.93, 9.32], "O20": [2.16, 5.49, 9.42], "O51": [10.23, 6.47, 6.8], "Zr105": [1.08, 5.33, 7.56]}}, {"charge": "−1", "unpaired_electrons": 0, "carriers": "on or beside the defect", "lowest_of_the_charges_tried_at_fermi_levels": "above 5.45 eV", "formation_energy_in_r2scan_ev": 6.22, "correction_included_in_hse06_ev": -0.01, "bonds_of_the_added_Zr": "O at 2.14, O at 2.19, O at 2.20, O at 2.20, O at 2.21, O at 2.31, O at 2.49 Å", "other_minima": [{"uncorrected_energy_over_this_in_hse06_ev": -0.26, "unpaired_electrons": 2, "carriers": "some trapped elsewhere in the film"}], "unpaired_electrons_tried_in_either_method": [0, 2], "starts": {"HSE06": 2, "r²SCAN": 11}, "largest_force_ev_per_angstrom": 0.04, "relaxed_positions_of_atoms_that_moved_over_0.15_angstrom": {"O5": [9.95, 4.95, 9.35], "O6": [1.94, 2.39, 9.74], "O11": [0.1, 3.34, 7.26], "O20": [2.2, 5.73, 9.45], "O32": [1.66, 9.74, 10.65], "O37": [9.49, 1.32, 5.56], "O56": [2.16, 7.1, 1.0], "Sc69": [1.89, 2.34, 7.78], "Sc85": [0.93, 4.12, 10.45], "Zr105": [1.06, 5.21, 7.65]}}]}